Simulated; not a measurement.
{"formula": "CaCuTi(PO4)3", "space_group": "R3c", "property": "altermagnetism and spin splitting", "method": {"name": "r²SCAN", "program": "dft", "known_error": "Its classing of a given order agreed with a second analysis for all 137 antiferromagnets in our tests, and r²SCAN overstated the largest splitting by 40% in the one metal that we set against photoemission (Yang et al., arXiv:2405.12575)."}, "notes": ["In the calculated order, spins are opposed in all of the Cu–Cu pairs at 6.09 Å and in none at 8.51 Å. The real crystal's pattern can be another.", "The remaining notes are on the crystal's structure and ground state.", "r²SCAN can choose the wrong magnetic order, or give one to a crystal that really has none."], "caution": "The crystal's structure or ground state is in some doubt; see the notes after the results.", "structure": {"cell": {"a": 8.509, "c": 21.642}, "sites": [["Ca", "6a", 0, 0, -0.0009], ["Cu", "6a", 0, 0, 0.1435], ["Ti", "6a", 0, 0, 0.3506], ["P", "18b", 0.0435, 0.3794, 0.4124], ["O", "18b", 0.0273, 0.209, 0.6866], ["O", "18b", 0.0306, 0.1913, 0.4121], ["O", "18b", 0.1537, 0.4734, 0.471], ["O", "18b", 0.1683, 0.4808, 0.7482]], "relaxed_in": "r²SCAN", "starting_structure": "a calculated one from the Materials Project"}, "values": {"is_altermagnet": true, "largest_spin_moment_within_a_sphere_μB": 1.08, "wave_type": "g", "mean_splitting_in_the_top_1_eV_of_filled_states_eV": 0.008, "mean_splitting_in_the_bottom_1_eV_of_empty_states_eV": 0.004, "largest_splitting_in_those_filled_states_eV": 0.049, "is_clearly_below_other_sorts_of_order": true, "best_other_order_less_best_altermagnet_meV_per_magnetic_atom": 27}, "ground_state": {"method": "r²SCAN", "program": "dft", "energy_above_hull_meV_per_atom": 48, "magnetic_order": "antiferromagnetic"}, "notes_on_the_results": {"notes": ["It is an altermagnet, of g-wave type. No translation or inversion takes one spin's atoms to the other's, but a glide reflection does. So the two spins' bands are split, with a sign that changes across four surfaces through Γ. Of the orders that were searched, the best that isn't an altermagnet lies 27 meV per Cu higher. That compares the best order of each sort on the structure and k-points of the search's rougher runs, and so leaves out what each gains by relaxing. An order that alternates from cell to cell is no altermagnet. For each of the 3 distinct ways to double the cell, the one that is most like this order was also run, with no atom moved from this order's own relaxed structure. The lowest of those, which alternates across the (012) planes, lies 29 meV per Cu higher. The energy that is given for the best other order counts the lowest of the doubled cells too.", "The splittings leave out spin–orbit coupling, and are between each band and the same band of the other spin at its k-point. A mean splitting is over a mesh of 251 k-points that is skewed to keep off the planes where symmetry allows no splitting. The largest splitting found in the top 1 eV of the filled states is 0.049 eV, between −0.60 and −0.55 eV from the valence top, at a point near k = (0.2, 0.15, 0.7). Bands are paired in order of energy, which understates a splitting where they cross. Here k is in the reciprocal axes of the conventional cell.", "The remaining notes are on the crystal's structure and ground state.", "Without a U, the gap in r²SCAN of a compound with moments on an open d shell can be several times too narrow."]}, "run_times": {"this_property": ["r²SCAN single point with band energies (36 atoms, 108 k-points, bands at 125 k-points, spin-polarised): 2.3 min on 16 vCPUs (AMD EPYC).", "r²SCAN single point, 4 runs (spin-polarised): from 35 s (36 atoms, 4×4×4 k-mesh) to 2.3 min (72 atoms, 32 k-points) on 16 vCPUs (AMD EPYC), summing to 4.7 min.", "Together these used 1.9 vCPU-hours."]}}